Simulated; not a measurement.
{"formula": "Fe2TiV3(PO4)6", "space_group": "P1", "property": "electric field gradients and quadrupole couplings", "method": {"name": "r²SCAN+U (U = 2.5 eV on Fe, 1.4 eV on Ti and 1 eV on V)", "program": "dft", "known_error": "In our tests on 74 crystals, none a known magnet or with a U, 83 quadrupole couplings lay typically 10% from the measured ones, but small ones can be far off, and in four salts with nearly degenerate d orbitals Fe's Mössbauer splittings were mostly 1.6 to 3 times too large."}, "notes": ["The gradients are for atoms at rest. Vzz is the tensor's principal value of largest size. A coupling is the size of eQVzz/h, for the isotope's tabulated quadrupole moment Q (Stone, IAEA, INDC(NDS)-0833, 2021). A site's number counts its element's sites in the structure's order.", "The gradients are those of the magnetic state, whose order, uneven filling of the orbitals or slight distortion can give a site a gradient or an asymmetry that the structure's symmetry forbids. Where it makes a site's atoms differ, the largest is given. An NQR line leaves out the hyperfine field of that order, which would split it.", "The remaining notes are on the crystal's structure and ground state.", "In our tests on oxides, the gap in r²SCAN with a U missed measured ones by 0.5 eV on average, and was about as often too wide as too narrow.", "r²SCAN+U can choose the wrong magnetic order, or give one to a crystal that really has none.", "With a U, an order of the d orbitals can distort a crystal far more than it really does."], "caution": "Some of these results are doubtful; see the notes after them.", "structure": {"cell": {"a": 8.423, "b": 8.449, "c": 8.529, "alpha": 60.46, "beta": 60.75, "gamma": 60.87}, "sites": [["Fe", "1a", 0, 0, 0], ["Fe", "1a", 0.4984, 0.5009, 0.4985], ["Ti", "1a", 0.8538, 0.8573, 0.8534], ["V", "1a", 0.1444, 0.144, 0.1429], ["V", "1a", 0.3554, 0.3608, 0.3597], ["V", "1a", 0.6403, 0.6399, 0.6392], ["P", "1a", 0.0406, 0.4558, 0.7513], ["P", "1a", 0.2489, 0.9609, 0.5412], ["P", "1a", 0.4537, 0.7503, 0.041], ["P", "1a", 0.5402, 0.2506, 0.9582], ["P", "1a", 0.7494, 0.0417, 0.4535], ["P", "1a", 0.9575, 0.5421, 0.2484], ["O", "1a", 0.006, 0.3842, 0.1761], ["O", "1a", 0.059, 0.2581, 0.9147], ["O", "1a", 0.0842, 0.9415, 0.7359], ["O", "1a", 0.112, 0.5055, 0.3157], ["O", "1a", 0.1796, 0.0094, 0.3815], ["O", "1a", 0.2373, 0.4485, 0.5937], ["O", "1a", 0.256, 0.9121, 0.0677], ["O", "1a", 0.3116, 0.1169, 0.5096], ["O", "1a", 0.3808, 0.1792, 0.0005], ["O", "1a", 0.4076, 0.7641, 0.5526], ["O", "1a", 0.4462, 0.5876, 0.2354], ["O", "1a", 0.4889, 0.6951, 0.882], ["O", "1a", 0.5011, 0.3086, 0.1166], ["O", "1a", 0.5485, 0.4124, 0.7634], ["O", "1a", 0.5903, 0.2374, 0.4433], ["O", "1a", 0.6148, 0.8195, 0.9963], ["O", "1a", 0.6913, 0.883, 0.4845], ["O", "1a", 0.7388, 0.0897, 0.9339], ["O", "1a", 0.7601, 0.5503, 0.4055], ["O", "1a", 0.8159, 0.9905, 0.6169], ["O", "1a", 0.8842, 0.4915, 0.6875], ["O", "1a", 0.9155, 0.0634, 0.2603], ["O", "1a", 0.9413, 0.7407, 0.0857], ["O", "1a", 0.9901, 0.6162, 0.8214]], "relaxed_in": "r²SCAN+U (U = 2.5 eV on Fe, 1.4 eV on Ti and 1 eV on V)", "starting_structure": "a calculated one from the Materials Project"}, "values": {"sites": {"Fe1": {"Vzz_1e21_V_per_m2": 21.8, "asymmetry": 0.32}, "Fe2": {"Vzz_1e21_V_per_m2": 21.0, "asymmetry": 0.56}, "Ti": {"Vzz_1e21_V_per_m2": -1.13, "asymmetry": 0.89, "isotope": "49Ti", "quadrupole_coupling_size_MHz": 6.76, "highest_NQR_line_MHz": 1.32}, "V1": {"Vzz_1e21_V_per_m2": -9.24, "asymmetry": 0.53, "Vzz_axis": "at 61° to its shortest bond (to O)", "isotope": "51V", "quadrupole_coupling_size_MHz": 11.6, "highest_NQR_line_MHz": 2.42}, "V2": {"Vzz_1e21_V_per_m2": -7.26, "asymmetry": 0.56, "Vzz_axis": "at 75° to its shortest bond (to O)", "isotope": "51V", "quadrupole_coupling_size_MHz": 9.13, "highest_NQR_line_MHz": 1.89}, "V3": {"Vzz_1e21_V_per_m2": -6.69, "asymmetry": 0.95, "Vzz_axis": "at 76° to its shortest bond (to O)", "isotope": "51V", "quadrupole_coupling_size_MHz": 8.41, "highest_NQR_line_MHz": 1.63}, "P1": {"Vzz_1e21_V_per_m2": -2.04, "asymmetry": 0.39}, "P2": {"Vzz_1e21_V_per_m2": -1.82, "asymmetry": 0.28}, "P3": {"Vzz_1e21_V_per_m2": -2.36, "asymmetry": 0.47}, "P4": {"Vzz_1e21_V_per_m2": -2.54, "asymmetry": 0.56}, "P5": {"Vzz_1e21_V_per_m2": -2.17, "asymmetry": 0.55}, "P6": {"Vzz_1e21_V_per_m2": -1.85, "asymmetry": 0.23}, "O1": {"Vzz_1e21_V_per_m2": 10.2, "asymmetry": 0.25, "isotope": "17O", "quadrupole_coupling_size_MHz": 6.31, "highest_NQR_line_MHz": 1.87}, "O2": {"Vzz_1e21_V_per_m2": 9.25, "asymmetry": 0.73, "isotope": "17O", "quadrupole_coupling_size_MHz": 5.73, "highest_NQR_line_MHz": 1.58}, "O3": {"Vzz_1e21_V_per_m2": 9.53, "asymmetry": 0.56, "isotope": "17O", "quadrupole_coupling_size_MHz": 5.9, "highest_NQR_line_MHz": 1.68}, "O4": {"Vzz_1e21_V_per_m2": 9.75, "asymmetry": 0.13, "isotope": "17O", "quadrupole_coupling_size_MHz": 6.04, "highest_NQR_line_MHz": 1.81}, "O5": {"Vzz_1e21_V_per_m2": 10.3, "asymmetry": 0.25, "isotope": "17O", "quadrupole_coupling_size_MHz": 6.39, "highest_NQR_line_MHz": 1.89}, "O6": {"Vzz_1e21_V_per_m2": 9.7, "asymmetry": 0.59, "isotope": "17O", "quadrupole_coupling_size_MHz": 6.0, "highest_NQR_line_MHz": 1.7}, "O7": {"Vzz_1e21_V_per_m2": 9.19, "asymmetry": 0.71, "isotope": "17O", "quadrupole_coupling_size_MHz": 5.69, "highest_NQR_line_MHz": 1.58}, "O8": {"Vzz_1e21_V_per_m2": 9.68, "asymmetry": 0.07, "isotope": "17O", "quadrupole_coupling_size_MHz": 5.99, "highest_NQR_line_MHz": 1.8}, "O9": {"Vzz_1e21_V_per_m2": 9.82, "asymmetry": 0.2, "isotope": "17O", "quadrupole_coupling_size_MHz": 6.08, "highest_NQR_line_MHz": 1.81}, "O10": {"Vzz_1e21_V_per_m2": 9.51, "asymmetry": 0.54, "isotope": "17O", "quadrupole_coupling_size_MHz": 5.89, "highest_NQR_line_MHz": 1.68}, "O11": {"Vzz_1e21_V_per_m2": 9.34, "asymmetry": 0.51, "isotope": "17O", "quadrupole_coupling_size_MHz": 5.78, "highest_NQR_line_MHz": 1.66}, "O12": {"Vzz_1e21_V_per_m2": 9.95, "asymmetry": 0.17, "isotope": "17O", "quadrupole_coupling_size_MHz": 6.16, "highest_NQR_line_MHz": 1.84}, "O13": {"Vzz_1e21_V_per_m2": 9.87, "asymmetry": 0.13, "isotope": "17O", "quadrupole_coupling_size_MHz": 6.11, "highest_NQR_line_MHz": 1.83}, "O14": {"Vzz_1e21_V_per_m2": 9.38, "asymmetry": 0.52, "isotope": "17O", "quadrupole_coupling_size_MHz": 5.81, "highest_NQR_line_MHz": 1.66}, "O15": {"Vzz_1e21_V_per_m2": 9.5, "asymmetry": 0.55, "isotope": "17O", "quadrupole_coupling_size_MHz": 5.88, "highest_NQR_line_MHz": 1.67}, "O16": {"Vzz_1e21_V_per_m2": 9.46, "asymmetry": 0.05, "isotope": "17O", "quadrupole_coupling_size_MHz": 5.86, "highest_NQR_line_MHz": 1.76}, "O17": {"Vzz_1e21_V_per_m2": 9.72, "asymmetry": 0.05, "isotope": "17O", "quadrupole_coupling_size_MHz": 6.02, "highest_NQR_line_MHz": 1.8}, "O18": {"Vzz_1e21_V_per_m2": 9.55, "asymmetry": 0.63, "isotope": "17O", "quadrupole_coupling_size_MHz": 5.91, "highest_NQR_line_MHz": 1.66}, "O19": {"Vzz_1e21_V_per_m2": 9.76, "asymmetry": 0.59, "isotope": "17O", "quadrupole_coupling_size_MHz": 6.04, "highest_NQR_line_MHz": 1.71}, "O20": {"Vzz_1e21_V_per_m2": 9.64, "asymmetry": 0.03, "isotope": "17O", "quadrupole_coupling_size_MHz": 5.97, "highest_NQR_line_MHz": 1.79}, "O21": {"Vzz_1e21_V_per_m2": 9.78, "asymmetry": 0.13, "isotope": "17O", "quadrupole_coupling_size_MHz": 6.05, "highest_NQR_line_MHz": 1.81}, "O22": {"Vzz_1e21_V_per_m2": 9.29, "asymmetry": 0.63, "isotope": "17O", "quadrupole_coupling_size_MHz": 5.75, "highest_NQR_line_MHz": 1.62}, "O23": {"Vzz_1e21_V_per_m2": 9.63, "asymmetry": 0.66, "isotope": "17O", "quadrupole_coupling_size_MHz": 5.96, "highest_NQR_line_MHz": 1.67}, "O24": {"Vzz_1e21_V_per_m2": 9.68, "asymmetry": 0.05, "isotope": "17O", "quadrupole_coupling_size_MHz": 5.99, "highest_NQR_line_MHz": 1.8}}}, "ground_state": {"method": "r²SCAN+U", "program": "dft", "energy_above_hull_meV_per_atom": 18, "magnetic_order": "ferromagnetic", "kind_of_order_is_decided_in_this_method": false}, "notes_on_the_results": {"notes": ["By Löwdin's projections, V1's d orbitals hold 3.07 electrons, and dxy + dx²−y² − (dxz + dyz)/2 − dz² is −0.54, with z along the axis of Vzz; V2's d orbitals hold 3.16 electrons, and dxy + dx²−y² − (dxz + dyz)/2 − dz² is −0.58, with z along the axis of Vzz; V3's d orbitals hold 3.15 electrons, and dxy + dx²−y² − (dxz + dyz)/2 − dz² is −0.54, with z along the axis of Vzz. These counts move charge from anions to cations, so they compare only between sites with like neighbours, and to about 0.03 electron. A positive imbalance makes Vzz more positive, but uneven p orbitals, which aren't counted, often outweigh it.", "Where the asymmetry is near 1, Vzz's sign and axis say little.", "The remaining notes are on the crystal's structure and ground state.", "The crystal's relaxation began in space group R3 with 36 atoms in the primitive cell, and didn't keep that symmetry.", "The magnetic order is undecided, since the lowest states are too close to rank with confidence.", "The electrons with a U may settle in several states, and this is the lowest that a search found in this cell."]}, "run_times": {"this_property": ["r²SCAN+U single point with electric field gradients (36 atoms, 144 k-points, spin-polarised): 6.8 min on 16 vCPUs (AMD EPYC).", "r²SCAN+U single point (36 atoms, 144 k-points, spin-polarised): 6.2 min on 16 vCPUs (AMD EPYC).", "Together these used 3.5 vCPU-hours."]}}